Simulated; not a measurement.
{"formula": "La3ZnAlS7", "space_group": "P6_3", "property": "point defect", "of": {"defect": "Mg on Al's site"}, "method": {"name": "r²SCAN supercell at one k-point, searched from several starting structures in PBEsol, corrected for its size, and set against HSE06's band edges", "program": "VASP 6.6.1, with our DFT code for the band edges and the permittivity, and pydefect 0.10.1 for the correction", "known_error": "Twenty-four acceptors' levels were 0.26 eV from measured ones on average, and mostly too deep, and localised holes were up to 0.8 eV too deep; formation energies were 0.5 eV off for Schottky and Frenkel pairs, nearly all in halides, and a like calculation of neutral oxygen vacancies was 0.8 eV off."}, "notes": ["Charges from +1 to −1 were calculated, in a supercell of 48 atoms whose images lie 10.3 Å apart. There, at one mean-value k-point, away from Γ, VASP relaxed ten defect structures with PBEsol, and then, with r²SCAN, the best at each charge that the defect held. A relaxation stops, often at its first step in the second functional, once it is predicted to gain under 4 meV more in the first or 8 meV in the second, and that gain is counted. One that runs out of steps may have up to 50 meV left. The size correction (after Kumagai and Oba) uses a static permittivity of 14.9 to 16.4 by axis.", "The remaining notes are on the crystal's structure and ground state.", "The gap in r²SCAN is typically 20 to 30% too narrow, by our tests."], "caution": "Some of these results are doubtful; see the notes after them.", "values": {"host_band_gap_eV": 3.31, "stable_charges": [1, 0, -1], "transition_levels": [{"charges": "+1/0", "above_valence_band_eV": 0.46, "below_conduction_band_eV": 2.85}, {"charges": "0/-1", "above_valence_band_eV": 0.49, "below_conduction_band_eV": 2.82}], "formation_energy_with_fermi_level_at_valence_band_top_eV": {"+1": 1.51, "0": 1.97, "-1": 2.46}, "formation_energy_with_fermi_level_in_mid_gap_eV": 0.8, "growth_for_these_energies": {"favours_the_defect": "most", "chemical_potentials_from_elements_at_0_K_eV": {"Mg": -3.21, "Al": -2.98}, "in_equilibrium_with": ["the phases into which the crystal would decompose, in its place", "solid La₂S₃ from the Materials Project", "solid La₉Al₅S₂₁ from the Materials Project", "solid La₁₀S₁₉ from the Materials Project", "solid La₃MgAlS₇ from the Materials Project"]}, "unpaired_electrons": {"+1": 0, "0": 1, "-1": 0}, "capture_of_a_carrier": {"charge_before": 0, "captures": "electron", "zero_phonon_line_eV": 2.82, "relaxation_energy_eV": 0.54, "mean_phonon_energy_meV": 29, "huang_rhys_factor": 18.6, "classical_barrier_to_nonradiative_capture_eV": 2.4, "emission_peak_if_radiative_eV": 2.28, "emission_width_at_300_K_eV": 0.41}}, "structure": {"cell": {"a": 10.277, "c": 6.118}, "sites": [["La", "6c", 0.1377, 0.3752, 0], ["Zn", "2a", 0, 0, 0.0635], ["Al", "2b", "1/3", "2/3", 0.4189], ["S", "2b", "1/3", "2/3", 0.7827], ["S", "6c", 0.0927, 0.2486, 0.5334], ["S", "6c", 0.1037, 0.5831, 0.2723]], "relaxed_in": "r²SCAN", "starting_structure": "a calculated one from the Materials Project"}, "ground_state": {"method": "r²SCAN", "program": "our DFT code", "energy_above_hull_meV_per_atom": 7, "magnetic_order": "none"}, "notes_on_the_results": {"notes": ["Aligned by the mean electrostatic potential, HSE06's valence-band top lies 0.37 eV below r²SCAN's, and its conduction-band bottom 0.20 eV above r²SCAN's, whose gap is 2.73 eV with the supercell's settings. Unless it is said below, a deep level stays put while those edges move, so its depth changes by that edge's shift.", "At the level (0/−1) the hole is localised on a pair of S that were 3.54 Å apart, though it is at the point of spreading. Its energy is taken from the orbital that it empties, in the distorted cell with that orbital filled, since r²SCAN would spread it out, and moves with the valence-band top from r²SCAN to HSE06.", "At a charge of −1, it has 4 S at 2.35 to 2.42 Å, where Al had 4 S at 2.23 to 2.25 Å. At a charge of +1, it has 4 S at 2.35 to 2.60 Å, where Al had 4 S at 2.23 to 2.25 Å (of which 1 S is now 3.07 Å away), and lies 1.1 Å off the site, and one S atom has moved 1.2 Å off its site, and two S have formed a bond of 2.10 Å. At a charge of 0 the defect has the localised hole. It is shared by two S, which close from 3.54 to 3.21 Å and hold 46% and 20% of its orbital.", "These energies put the crystal 7 meV per atom above its competing phases of other formulas, which is within the functional's error, so it is taken as level with them, which narrows the chemical potentials' range or fixes them.", "At a charge of 0 the defect can capture an electron from the conduction-band bottom, which frees 2.82 eV. The atoms then move, by 3.5 amu^½ Å in mass-weighted distance, and give 0.54 eV to phonons, so the emission peaks at 2.28 eV. Of that relaxation, 0.16 eV is the correction for the cell's size, mostly for the ions' polarisation beyond it. The motion and its forces are only those within the cell. By the forces that set off that motion, the phonons' mean energy is 29 meV, and so the Huang–Rhys factor is 19. That makes the band 0.30 eV wide at half its height in the cold, and 0.41 eV at 300 K. The two states' parabolas cross 2.4 eV up, which is the classical barrier to capture without light. Any error in HSE06's gap passes into these energies. Stiff modes rule the phonons' mean energy, so the Huang–Rhys factor is a lower bound. The electron is taken from its band's edge, though by this method it first traps itself in this crystal, by 0.34 eV, which would lower the zero-phonon line by as much. In our tests in GaN, this method's emission peaks were 0.15 to 0.9 eV too low.", "Much of the conduction-band bottom lies on La, whose 4f levels r²SCAN misplaces, so the defect's levels are less sure than usual.", "With the Fermi level less than 0.85 eV below the conduction-band bottom its energy is below zero, so it would form until it had pushed the Fermi level back.", "The charge 0 is stable by only 0.01 eV, which is within this method's error, so it may not be stable at all. This Mg has no valence electron left to give once the defect's charge is −1, so at +1 the further holes are on the host's atoms. Only the nearest neighbours are listed, so longer bonds may be left out. HSE06 often makes so wide a gap too narrow, by a few tenths of an eV or, in the widest, by over 2 eV, so levels may lie further from one edge or both than is given, and one just inside the true gap may be missed. The edges' error also passes into the formation energies of charged states, and of those with a shallow or localised carrier.", "The remaining notes are on the crystal's structure and ground state.", "The crystal's relaxation moved far from the starting structure."]}, "run_times": {"this_property": ["Our DFT code, r²SCAN single point (24 atoms, 36 k-points): 20 s on 4 vCPUs (AMD EPYC).", "Our DFT code, HSE06 single point with band energies (24 atoms, 36 k-points, bands at 4 k-points): 4.5 min on 32 vCPUs (AMD EPYC).", "Our DFT code, r²SCAN single point with band energies (24 atoms, 45 k-points, bands at 4 k-points): 27 s on 4 vCPUs (AMD EPYC).", "Our DFT code, r²SCAN DFPT Γ-point phonons, permittivity and Born charges with their ground state (24 atoms, 45 k-points, further k-points of its own for the field's response): 2.3 min on 16 vCPUs (AMD EPYC).", "pydefect, finite-size charge corrections, 16 runs: 2 to 5 s each on 4 vCPUs (AMD EPYC), summing to 53 s.", "Its runs, timed or not, include those on the perfect crystal, and any on an element, but not those behind its hull of competing phases."]}}